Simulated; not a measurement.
{"formula": "Mn5Ge2", "space_group": "Ibam", "property": "surface energy and work function", "of": {"face": "(1 1 0)", "termination": "Mn, with Ge at 0.11 Å beneath it as cut"}, "method": {"name": "r²SCAN on a slab", "program": "dft", "known_error": "In our r²SCAN tests on four faces of Fe and Ni, work functions were 0.25 to 1.0 eV too low, and Fe's mean surface energy matched measurement; other magnets' are untested."}, "notes": ["Those differ slightly, which adds to the error of any difference between the runs, and can by itself fail a check.", "The slab was started in the crystal's magnetic order, and no other was tried at the face.", "The surface stress is rough: in our test on one face of a metal, it went from 0.8 to 1.9 N/m with the mesh and the thickness.", "The moments are sizes, for each element's outermost atoms, however deep those lie. Each is within a sphere whose radius is about 0.4 of its atom's shortest bond, so a change in that bond at the face changes the value by that alone.", "The cut breaks 21.8 Mn–Ge (2.57 to 2.66 Å) and 21.8 Mn–Mn (2.74 to 3.27 Å) bonds per nm², for the two new faces together.", "The slab is bare and stoichiometric. A learned potential (PET-OMat) chose its cut and starting positions, from which r²SCAN relaxed it, with its middle held. A reconstruction may have been missed, and no other thickness was tried.", "The remaining notes are on the crystal's structure and ground state.", "r²SCAN can give a metal moments that are too large, or that the real one lacks, and can choose the wrong order.", "r²SCAN's large moments on Mn made several metals' volumes over 5% too large in our tests."], "caution": "The crystal's structure or ground state is in some doubt; see the notes after the results.", "structure": {"cell": {"a": 6.263, "b": 12.102, "c": 5.381}, "sites": [["Mn", "4a", 0, 0, 0.25], ["Mn", "8g", 0, 0.2314, 0.25], ["Mn", "8j", 0.1833, 0.4038, 0], ["Ge", "8j", 0.2244, 0.6185, 0]], "relaxed_in": "r²SCAN", "starting_structure": "a calculated one from the Materials Project", "slab": {"atoms": 28, "thickness_A": 11.1, "surface_cell": {"a": 5.38, "b": 7.33, "gamma": 68.5}}}, "values": {"surface_energy_J_per_m2": 1.27, "work_function_eV": 4.38, "tensile_surface_stress_averaged_over_directions_N_per_m": 0.0, "outer_atoms_move_out_from_slab_middle_A": {"Mn": -0.03}, "moment_within_spheres_of_topmost_atoms_μB": {"Mn": 3.99}, "their_moment_within_spheres_in_the_crystal_μB": {"Mn": 3.77}}, "ground_state": {"method": "r²SCAN", "program": "dft", "energy_above_hull_meV_per_atom": 0, "magnetic_order": "ferrimagnetic"}, "notes_on_the_results": {"notes": ["The remaining notes are on the crystal's structure and ground state.", "Learned potentials relaxed some other structures of this formula and put them higher, and DFT didn't calculate them, so one may still be lower."]}, "run_times": {"this_property": ["The learned potential PET-OMat, first guess at the structure, which DFT may not use (14 atoms): 10 s on 4 vCPUs (Intel Xeon).", "The learned potential PET-OMat, screening and relaxations of candidate slabs, 3 runs (at most 96 atoms): from 91 s (1 face) to 4.8 min (14 faces) on 16 vCPUs, summing to 8.1 min.", "r²SCAN relaxation in a fixed cell, 4 runs (spin-polarised, cell with vacuum): from 70 s (28 atoms, 42 k-points, 5 steps) to 4.5 min (84 atoms, 18 k-points, 6 steps) on 16 vCPUs (AMD EPYC), summing to 11 min.", "r²SCAN single point, 7 runs (spin-polarised): from 65 s (14 atoms, 1,452 k-points) to 4.0 min (14 atoms, 1,188 k-points) on 16 vCPUs (AMD EPYC), summing to 14 min.", "r²SCAN single point (84 atoms, 36 k-points, spin-polarised, cell with vacuum): 20 min on 32 vCPUs (AMD EPYC).", "Together these used 19 vCPU-hours.", "These runs were for 4 cuts of its faces together."]}}